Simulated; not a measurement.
{"formula": "Rb3Ho3HfS8", "space_group": "R-3m", "property": "refractive index and optical absorption", "method": {"name": "r²SCAN+rVV10 by independent particles, moved to HSE06's gap, without excitons, local fields, phonons or spin–orbit coupling", "program": "our DFT code", "known_error": "We have no test with 4f electrons held in the core, and in our tests on 54 other crystals with direct gaps over 1.2 eV, it missed the refractive index measured below the gap by 3% on average."}, "notes": ["The 4f electrons of Ho are held in the core, so every transition from or to them is missing, and the real crystal can absorb light below these onsets.", "The onsets share the error of HSE06's gap. In our tests on six semiconductors with 4f electrons in the core, HSE06's gap was narrower than the measured one, mostly an edge of absorption, by 0.35 eV on average and by up to 0.6.", "The remaining notes are on the crystal's structure and ground state.", "Ho is calculated as trivalent, with its 4f electrons held in the core, so their moment and levels are left out. Its PAW file is pslibrary's, regenerated with an added f projector that was set by agreement with VASP.", "The gap in r²SCAN+rVV10 is usually too narrow, but the 4f levels that are left out, above all Pr's and Tb's, can really lie inside a wide gap, and make the real one narrower still.", "The ground state's values with spin–orbit coupling are our DFT code's without it, plus the changes that VASP finds in r²SCAN, since our DFT code can't add it with our PAW files that hold 4f electrons in the core."], "caution": "Some of these results are doubtful; see the notes after them.", "values": {"refractive_index_at_long_wavelengths": 2.19, "electronic_permittivity": 4.79, "refractive_index_at_589_nm": 2.31, "refractive_index_at_589_nm_by_polarisation": {"across c": 2.36, "along c": 2.19}, "birefringence_at_long_wavelengths": 0.131, "birefringence_at_589_nm": 0.172, "abbe_number": 13, "onset_of_direct_absorption_at_1_per_μm_eV": 3.34, "onset_above_band_gap_eV": 0.5, "onset_of_direct_absorption_at_10_per_μm_eV": 3.78, "direct_absorption_at_589_nm_per_μm": 0, "efficiency_of_an_ideal_solar_cell_0.5_μm_thick_by_direct_absorption_percent": 2.2}, "structure": {"cell": {"a": 7.839, "c": 23.21}, "sites": [["Rb", "9d", 0.5, 0, 0.5], ["Ho", "9e", 0.5, 0, 0], ["Hf", "3a", 0, 0, 0], ["S", "6c", 0, 0, 0.2693], ["S", "18h", 0.1582, 0.8418, 0.0617]], "relaxed_in": "r²SCAN+rVV10", "starting_structure": "a calculated one from the Alexandria database"}, "ground_state": {"method": "r²SCAN+rVV10", "program": "our DFT code", "energy_above_hull_meV_per_atom": 3, "magnetic_order_without_4f_moments": "none"}, "notes_on_the_results": {"notes": ["Every transition is moved up by 0.58 eV, which makes the least direct gap 2.85 eV, as in HSE06. That is also its band gap.", "The transition across r²SCAN+rVV10's least direct gap, at Γ, is weak: its Kane energy 2|p|²/m is 0.03 eV, as a mean over polarisations (0.04 across c and 0.00 along c). That is summed over the 2 transitions within about 0.03 eV of the lowest. The first transition at that point whose mean Kane energy is 1 eV or more lies 0.79 eV higher.", "Direct absorption that is under 1 per μm, but can still matter in a thick piece, begins at the least direct gap of 2.85 eV.", "Some polarisation reaches 1 per μm at 3.27 eV, and at 3.71 eV all of them do, a spread of 0.44 eV. By axis, it is first reached at 3.27 eV across c and 3.71 eV along c.", "Up to 10 eV, the mean ε₂, smoothed by 0.1 eV, has peaks of 7.1 at 4.3 eV and 6.8 at 7.9 eV.", "Sunlight (AM1.5G) offers 2.8 mA/cm² above the band gap of 2.85 eV, of which a film 500 nm thick on a mirror, with no reflection at its front, absorbs 0.9. With only the radiative loss of a perfect absorber with that gap, a film's efficiency would be 2.2%.", "Spin–orbit coupling, which is left out, narrows the least direct gap by an estimated 0.07 eV, and may move the onsets by as much."]}, "run_times": {"this_property": ["Our DFT code, HSE06 single point with band energies (15 atoms, 25 k-points, bands at 3 k-points): 2.7 min on 16 vCPUs (Intel Xeon).", "Our DFT code, r²SCAN+rVV10 single point with independent-particle optics (15 atoms, 50 k-points, 161 bands, k·p interpolation between the k-points): 2.3 min on 4 vCPUs (Intel Xeon).", "Our DFT code, r²SCAN+rVV10 single point with independent-particle optics (15 atoms, 50 k-points, 1 k-point for the optics, 48 empty bands): 75 s on 4 vCPUs (Intel Xeon).", "Together these used 57 vCPU-minutes."]}}